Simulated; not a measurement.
{"formula": "CrCoRuGa", "space_group": "F-43m", "property": "magnetocrystalline anisotropy and orbital moments", "method": {"name": "r²SCAN with spin–orbit coupling, in the projected form, by second variation, summed by tetrahedra", "program": "dft", "known_error": "On 20 ferromagnetic metals in our tests, given their measured structures and orders, it had the measured easy direction for 16 and the anisotropy constant within a factor of two for 10, but another order can reverse its sign. r²SCAN has no unique form for spins that can tilt. On 60 random magnets with small cells, in the DFT code but with smearing, older PAW data and coarser k-meshes, the spin–orbit part in its multicollinear form, which we trust less, differed from the projected form's by a median of 21%, and had the other sign for 6. In the projected form, second variation came within 10% of self-consistent runs for 56 of the 58 of those that had both."}, "notes": ["The anisotropy is for 0 K, and includes the dipolar energy. We haven't tested the orbital moments against measurements.", "The remaining notes are on the crystal's structure and ground state.", "r²SCAN puts the magnetic metals Cr, Fe and Co too low in energy beside many of their compounds, so one that has been made can seem unstable, most of all where that element is among its competing phases.", "r²SCAN can give a metal moments that are too large, or that the real one lacks, and can choose the wrong order."], "caution": "Some of these results are doubtful; see the notes after them.", "values": {"anisotropy_constant_MJ_per_m3": -0.59, "anisotropy_energy_meV_per_magnetic_atom": -0.092, "easy_plane_at_right_angles_to": "[1 −1 1]", "direction_is_clear_of_the_k_point_error": true, "orbital_moments_μB": {"spins along [1 −1 1]": {"Cr": -0.008, "Co": 0.043, "Ru": 0.016}, "spins along [110]": {"Cr": -0.012, "Co": 0.038, "Ru": 0.006}}}, "structure": {"cell": {"a": 5.857}, "sites": [["Cr", "4a", 0, 0, 0], ["Co", "4c", 0.25, 0.25, 0.25], ["Ru", "4d", 0.75, 0.75, 0.75], ["Ga", "4b", 0.5, 0.5, 0.5]], "relaxed_in": "r²SCAN", "starting_structure": "a calculated one from the Open Quantum Materials Database"}, "ground_state": {"method": "r²SCAN", "program": "dft", "energy_above_hull_meV_per_atom": 36, "magnetic_order": "antiferromagnetic"}, "notes_on_the_results": {"notes": ["In the calculated order, spins are opposed in 1/4 of the Co–Cr pairs at 2.54 Å. The real crystal's pattern can be another.", "Spin–orbit coupling is added to the collinear state by second variation. In r²SCAN the spin moments within atomic spheres are Cr ±2.13, Co ±1.17, Ru ±0.15 μB. The magnetic atoms are taken to be those of Cr and Co.", "The spins lie in the plane at right angles to [1 −1 1]. Along [1 −1 1] they cost 0.092 meV per magnetic atom more, so K = −0.59 MJ/m³, to within about 0.01 from the k-points and how they are summed. The order has less symmetry than the crystal, and this is for the domain whose spins are reversed by the shortest step along [101] and kept by that along [011].", "In meV per magnetic atom, the energy along [110] less that along [1 −1 1] is made of −0.051 from spin–orbit coupling in second variation with smearing, +0.000 from removing the smearing and −0.040 from the dipolar fields between the atoms (without a sample's shape). Half the change in each element's spin–orbit energy is Cr −0.007, Co +0.104, Ru −0.140, Ga −0.008. That splits what two elements cause together equally between them, and would add up to the first part if second order were exact.", "Orbital moments are means over a site's atoms, projected on orthogonalised (Löwdin) atomic orbitals, in second variation, and positive where parallel to the atom's spin.", "The elements' parts nearly cancel, so second variation may be far off a self-consistent result.", "The dipolar part is summed over the spin density of the run without spin–orbit coupling. It leaves out each atom's field on itself, taking an atom to be all the points that lie nearest to it.", "In its projected form, r²SCAN sees the spin density only along the direction that is being tested, so a tilt of the spins away from that direction has no exchange field.", "The finest k-mesh has 3,136 points. The directions' energies are summed on it by tetrahedra, which have no smearing but converge more slowly with the k-mesh. The density, the spin and orbital moments and the elements' shares have a Gaussian smearing of 0.1 eV. The PAW data and the cutoff, of 561 eV, are the defaults of the DFT code.", "The remaining notes are on the crystal's structure and ground state.", "In its magnetic order, a distortion shifts atoms by up to 0.02 Å, which is averaged out in the structure that is given."]}, "run_times": {"this_property": ["r²SCAN single point (8 atoms, 392 k-points, spin-polarised): 22 s on 4 vCPUs (Intel Xeon).", "NumPy and SciPy, dipolar sum over the spin density: 4 s on 4 vCPUs (Intel Xeon).", "r²SCAN single point with force-theorem magnetic anisotropy, continued from the converged state, 2 runs (8 atoms, 392 k-points, spin-polarised): 75 s and 4.7 min (3,136-point k-mesh for the non-self-consistent bands) on 4 vCPUs (Intel Xeon).", "Together these used 26 vCPU-minutes."]}}